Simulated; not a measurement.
{"formula": "YRhGe", "space_group": "Cmcm", "property": "electric field gradients and quadrupole couplings", "method": {"name": "r²SCAN", "program": "dft", "known_error": "In our tests on 74 crystals, 83 quadrupole couplings of various elements lay typically 10% from the measured ones, and within 25% four times in five, though small ones can be far off."}, "notes": ["The gradients are for atoms at rest. Vzz is the tensor's principal value of largest size. A coupling is the size of eQVzz/h, for the isotope's tabulated quadrupole moment Q (Stone, IAEA, INDC(NDS)-0833, 2021)."], "caution": "Some of these results are doubtful; see the notes after them.", "values": {"sites": {"Y": {"Vzz_1e21_V_per_m2": -1.05, "asymmetry": 0.2}, "Rh": {"Vzz_1e21_V_per_m2": -4.71, "asymmetry": 0.18}, "Ge": {"Vzz_1e21_V_per_m2": 4.44, "asymmetry": 0.67, "Vzz_axis": "along a", "isotope": "73Ge", "quadrupole_coupling_size_MHz": 21.1, "highest_NQR_line_MHz": 3.38}}}, "structure": {"cell": {"a": 3.65, "b": 10.681, "c": 5.762}, "sites": [["Y", "4c", 0, 0.3178, 0.25], ["Rh", "4a", 0, 0, 0], ["Ge", "4c", 0, 0.6032, 0.25]], "relaxed_in": "r²SCAN", "starting_structure": "a calculated one from the Open Quantum Materials Database"}, "ground_state": {"method": "r²SCAN", "program": "dft", "energy_above_hull_meV_per_atom": 32, "magnetic_order": "none"}, "notes_on_the_results": {"notes": ["By Löwdin's projections, Ge's p orbital along the axis of Vzz holds 0.95 electrons, and the two across it 1.06 each on average. These counts move charge from anions to cations, so they compare only between sites with like neighbours, and to about 0.03 electron. In our tests an imbalance of under 0.2 electron followed the gradient poorly.", "At Y and Rh, a coarser mesh of k-points may change the gradient by up to a quarter, or by 0.04 × 10²¹ V/m² where it is small.", "The remaining notes are on the crystal's structure and ground state.", "The crystal lies 32 meV per atom above another structure of this formula, one from the Materials Project in space group Pnma."]}, "run_times": {"this_property": ["r²SCAN single point with electric field gradients (6 atoms, 3,456 k-points): 17 s on 16 vCPUs (AMD EPYC).", "r²SCAN single point with electric field gradients (6 atoms, 1,728 k-points): 28 s on 4 vCPUs (AMD EPYC).", "r²SCAN single point (6 atoms, 900 k-points): 22 s on 4 vCPUs (AMD EPYC).", "Together these used 7.9 vCPU-minutes."]}}